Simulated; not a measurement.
{"formula": "CuI", "space_group": "F-43m", "property": "sound speeds, the Debye temperature, and rough estimates of the thermal conductivity", "method": {"name": "Christoffel's equation for sound, starting from the crystal as relaxed in r²SCAN+rVV10", "program": "dft", "run_in": "r²SCAN+rVV10", "by_quantity": ["Debye temperature, longitudinal speed of sound, transverse speed of sound: r²SCAN+rVV10, from the elastic constants"], "in_general": "The elastic constants, from strained cells in the ground state's own method, give the speeds and the Debye temperature. Cahill's model gives the conductivity of a glass, and Slack's formula a rough one for the crystal, with no scattering calculated and the anharmonicity guessed from Poisson's ratio. In our test on 51 measured crystals, with r²SCAN's elastic constants, Slack's was typically off by a factor of 2.6, either way. The ground state's own program gives the stresses. Our own scripts fit the elastic constants to them, and apply the published formulas."}, "structure": {"cell": {"a": 5.981}, "sites": [["Cu", "4a", 0, 0, 0], ["I", "4c", 0.25, 0.25, 0.25]], "relaxed_in": "r²SCAN+rVV10", "starting_structure": "a measured one from the Crystallography Open Database"}, "values": {"longitudinal_sound_speed_of_a_polycrystal_in_km/s": 3.39, "shear_sound_speed_of_a_polycrystal_in_km/s": 1.62, "Debye_mean_of_the_sound_speeds_in_km/s": 1.8, "highest_sound_speed_in_any_direction_in_km/s": 3.62, "lowest_sound_speed_in_any_direction_in_km/s": 1.22, "acoustic_impedance_of_a_polycrystal_in_MRayl": 20.1, "Debye_temperature_from_the_elastic_constants_in_K": 179, "least_lattice_thermal_conductivity_at_300_K_by_Cahill's_model_in_W/(m_K)": 0.4, "lattice_thermal_conductivity_at_300_K_by_Slack's_formula_in_W/(m_K)": 2.2}, "notes_on_the_results": {"notes": ["Sound, from the elastic constants by the DFT code's r²SCAN+rVV10: in a polycrystal 3.39 km/s lengthwise and 1.62 in shear, from a bulk modulus of 47.4 GPa, a shear modulus of 15.5 GPa and a density of 5.91 g/cm³. Its acoustic impedance is 20.1 MRayl.", "The three waves' speeds in km/s are 3.16, 1.95 and 1.95 along a. Over all directions they range from 1.22 to 3.62.", "Debye temperature: 179 K, from a mean speed of 1.80 km/s, which is over the single crystal's directions and weights the slowest waves most.", "Cahill's model gives 0.40 W/(m K) at 300 K for the conductivity that its lattice would have as a glass, which is roughly the least that it could have.", "Slack's formula gives 2.2 W/(m K) at 300 K, for 2 atoms in the primitive cell and a Grüneisen parameter of 2.16, which is only guessed from Poisson's ratio, 0.35. No scattering of phonons was calculated."]}, "run_times": {"this_calculation": ["r²SCAN+rVV10 relaxation in a fixed cell for the elastic constants, 2 runs (2 atoms, 7×7×7 k-mesh, 3 steps): 16 s each on 4 vCPUs (Intel Xeon)."]}}